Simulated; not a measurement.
{"formula": "Ti2IrPt", "space_group": "P4/mmm", "property": "Mössbauer parameters", "of": {"nucleus": "193Ir"}, "method": {"name": "r²SCAN", "program": "dft", "known_error": "These runs use the DFT code's usual PAW data, as the ground state did."}, "notes": ["The hyperfine field rests on the calculated magnetic order, leaves out its orbital and dipolar parts, which can be as large, and isn't given as a value. It has hardly been tested at this nucleus, and may be several times off.", "Spin–orbit coupling is left out, which can move the gradients at and beside Ir and Pt. In our tests it moved some heavy elements' by next to nothing, and Bi's in Bi₂Se₃ by over half.", "The gradients are those of the magnetic state, whose order, uneven filling of the orbitals or slight distortion can give a site a gradient or an asymmetry that the structure's symmetry forbids."], "caution": "The crystal's structure or ground state is in some doubt; see the notes after the results.", "structure": {"cell": {"a": 2.865, "c": 7.385}, "sites": [["Ti", "2g", 0, 0, 0.2393], ["Ir", "1c", 0.5, 0.5, 0], ["Pt", "1d", 0.5, 0.5, 0.5]], "relaxed_in": "r²SCAN", "starting_structure": "a calculated one from the Alexandria database"}, "values": {"sites": {"Ir": {"isomer_shift_mm_per_s": 1.43, "quadrupole_splitting_mm_per_s": 0.77, "Vzz_1e21_V_per_m2": 5.0, "asymmetry": 0, "Vzz_axis": "along c", "contact_hyperfine_field_T": null}}}, "ground_state": {"method": "r²SCAN", "program": "dft", "energy_above_hull_meV_per_atom": 26, "magnetic_order": "antiferromagnetic"}, "notes_on_the_results": {"notes": ["The parameters are for atoms at rest. Velocities are for the γ ray of 73 keV. The splitting has the sign of eQVzz, for the ground level's tabulated quadrupole moment Q of +751 mb (Stone, IAEA, INDC(NDS)-0833, 2021).", "At Ir the calculation gives a contact hyperfine field of zero.", "By Löwdin's projections in the DFT code, Ir's d orbitals hold 7.97 electrons, and dxy + dx²−y² − (dxz + dyz)/2 − dz² is −0.05, with z along the axis of Vzz. These counts move charge from anions to cations, so they compare only between sites with like neighbours, and to about 0.03 electron. A positive imbalance makes Vzz more positive, but uneven p orbitals, which aren't counted, often outweigh it.", "The isomer shift is against Ir metal, from the density at the nucleus by a straight line that is fitted to the measured shifts of 7 sites. So few sites make the known error itself unsure, and five of them are complex ions, which we calculated in salts of our own choice.", "The remaining notes are on the crystal's structure and ground state.", "DFT often gives a metal weak moments that the real one lacks, so this one's may not be real."]}, "run_times": {"this_property": ["r²SCAN single point with electric field gradients (4 atoms, 16,820 k-points, spin-polarised): 97 s on 16 vCPUs (Intel Xeon).", "r²SCAN single point with electric field gradients on a coarser k-mesh as a check (4 atoms, 6,272 k-points, spin-polarised): 1.8 min on 4 vCPUs (Intel Xeon).", "r²SCAN single point (4 atoms, 3,468 k-points, spin-polarised): 1.8 min on 4 vCPUs (AMD EPYC).", "Together these used 40 vCPU-minutes."]}}